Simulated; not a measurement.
{"formula": "HfO2", "space_group": "P2_1/c", "property": "a dopant's or impurity's charge states, levels and formation energy", "of": {"defect": "P on O's site", "site": ["O", "4e", 0.4299, 0.1661, 0.6561]}, "series": ["Guests on O's site in HfO2 (P2_1/c)", "P on O's site in different crystals"], "results": {"r²SCAN": {"method": {"name": "r²SCAN supercell at one k-point, searched from several starting structures in PBEsol, corrected for its size, and set against HSE06's band edges, with the energies of the states that are stable or nearly so from a larger supercell of 144 atoms", "program": "VASP 6.6.1 for the supercells and the alignment of the band edges, and our DFT code for the host's permittivities, gap in HSE06 and competing phases, with our own scripts for the search, the relaxations and the size correction", "known_error": "As it's run here, 23 levels of single acceptors were 0.20 eV from measured ones on average, or 48% of their mean depth, and mostly too deep. It gave no value for 1 more, which may be the harder ones. The tests of the method as it's run here weren't blind: the calculation, and our rules for which values count, were refined after results on those cases had been seen, though nothing was fitted to them. With earlier builds and no larger supercell, a blind test missed our pass mark on 15 acceptors, whose depths were 0.20 eV from measured ones on average (75% of the mean depth), and mostly too large. Formation energies were checked only for 8 interstitial 3d metals in Si, and were 0.43 eV (16%) from measured ones on average, and mostly too low.", "formation_energies": "They are VASP's, all lowered by 0.15 eV, which is our DFT code's difference from it on single points at a charge of +1, each with its own elements. That is because VASP's PAW files here are lighter. At a charge of +7 the shifted energy still lies about 0.32 eV above our DFT code's."}, "values": {"host_band_gap_in_HSE06_eV": 5.68, "stable_charges": [7, 5, 3, 1, -1, -3], "transition_levels": [{"charges": "+7/+5", "above_valence_band_eV": 1.76, "below_conduction_band_eV": 3.93}, {"charges": "+5/+3", "above_valence_band_eV": 2.37, "below_conduction_band_eV": 3.32}, {"charges": "+3/+1", "above_valence_band_eV": 2.76, "below_conduction_band_eV": 2.92}, {"charges": "+1/-1", "above_valence_band_eV": 3.38, "below_conduction_band_eV": 2.31}, {"charges": "-1/-3", "above_valence_band_eV": 5.64, "below_conduction_band_eV": 0.04}], "formation_energy_with_fermi_level_at_valence_band_top_eV": {"+7": -12.87, "+6": -10.13, "+5": -9.35, "+4": -6.53, "+3": -4.62, "+2": -1.73, "+1": 0.9, "0": 4.41, "-1": 7.65, "-2": 13.48, "-3": 18.94}, "formation_energy_with_fermi_level_in_mid_gap_eV": 3.74, "growth_for_these_energies": {"favours_the_defect": "most", "chemical_potentials_from_elements_at_0_K_eV": {"P": -0.16, "O": -4.35}, "in_equilibrium_with": ["solid HfP₂ from the Materials Project"]}}, "bader_charges": {"method": "Bader's partition of r²SCAN's density in our DFT code, on VASP's structures and spins, in units of e. They are usually much smaller than formal charges.", "by_the_cell's_charge": {"+7": {"guest": 3.9, "atom_that_it_replaces": -1.34, "nearest_neighbours": [{"element": "O", "count": 4, "mean_charge": -1.55, "in_the_perfect_crystal": -1.35}]}, "+5": {"guest": 2.35, "atom_that_it_replaces": -1.34, "nearest_neighbours": [{"element": "O", "count": 3, "mean_charge": -1.51, "in_the_perfect_crystal": -1.36}]}, "+3": {"guest": 0.95, "atom_that_it_replaces": -1.34, "nearest_neighbours": [{"element": "O", "count": 2, "mean_charge": -1.47, "in_the_perfect_crystal": -1.36}]}, "+1": {"guest": -0.31, "atom_that_it_replaces": -1.34, "nearest_neighbours": [{"element": "O", "count": 1, "mean_charge": -1.38, "in_the_perfect_crystal": -1.34}]}, "−1": {"guest": -1.42, "atom_that_it_replaces": -1.34, "nearest_neighbours": [{"element": "Hf", "count": 4, "mean_charge": 2.58, "in_the_perfect_crystal": 2.73}, {"element": "O", "count": 4, "mean_charge": -1.36, "in_the_perfect_crystal": -1.36}]}, "−3": {"guest": -1.58, "atom_that_it_replaces": -1.34, "nearest_neighbours": [{"element": "Hf", "count": 4, "mean_charge": 2.4, "in_the_perfect_crystal": 2.73}, {"element": "O", "count": 4, "mean_charge": -1.37, "in_the_perfect_crystal": -1.36}]}}}, "second_code": {"method": "Our DFT code repeated the stable states in r²SCAN as single points on VASP's structures and spins, with its own PAW files and its own energies of the elements. It then searched each for a lower electronic state, with the spin free and the atoms held. The structures, the band edges, any change in a larger supercell and any hydrogen-like estimate are taken from the first calculation, so those aren't checked.", "levels_above_valence_band": {"(+7/+5)": {"VASP_eV": 1.76, "dft_eV": 1.81, "difference_as_percent_of_the_gap": 0.9}, "(+5/+3)": {"VASP_eV": 2.37, "dft_eV": 2.45, "difference_as_percent_of_the_gap": 1.4}, "(+3/+1)": {"VASP_eV": 2.76, "dft_eV": 2.79, "difference_as_percent_of_the_gap": 0.5}, "(+1/−1)": {"VASP_eV": 3.38, "dft_eV": 3.37, "difference_as_percent_of_the_gap": -0.2}, "(−1/−3)": {"VASP_eV": 5.64, "dft_eV": 5.67, "difference_as_percent_of_the_gap": 0.4}}, "formation_energy_from_the_elements_in_mid_gap": {"VASP_eV": 8.08, "dft_eV": 7.93, "difference_as_percent": -1.9}, "search_by_charge": {"+7": "It found no state more than 0.05 eV lower.", "+5": "It found no state more than 0.05 eV lower.", "+3": "It found no state more than 0.05 eV lower.", "+1": "It found no state more than 0.05 eV lower.", "−1": "It found no state more than 0.05 eV lower.", "−3": "It found no state more than 0.05 eV lower."}}, "g0w0": {"method": "Our DFT code ran G₀W₀ from r²SCAN, without spin–orbit coupling, on the host's own cell, with a k-mesh of 3×3×3, and on the defect's closed shells, with the supercell's 72 sites and one k-point. A closed shell's quasiparticle gives the level with the atoms held, and our own code corrects that for the cell's size, taking its charge as a point. VASP's energy of the relaxation that follows is added where an electron leaves, and subtracted where one arrives. A level that takes several electrons at once is the mean of its steps. These levels weren't converged in the cell's size or checked against measurements, and a d or f level can depend strongly on the functional from which G₀W₀ starts.", "host's_gap_eV": 6.11, "levels": {"(+5/+3)": {"r²SCAN's_level_as_percent_of_HSE06's_gap": 42, "G₀W₀'s_level_above_its_valence_band_eV": 2.57, "as_percent_of_its_gap": 42, "steps": [{"from_charge": 5, "to_charge": 4, "G₀W₀'s_level_with_the_atoms_held_eV": 4.52, "r²SCAN's_relaxation_energy_eV": 1.36}, {"from_charge": 3, "to_charge": 4, "G₀W₀'s_level_with_the_atoms_held_eV": 0.7, "r²SCAN's_relaxation_energy_eV": 1.26, "change_in_a_larger_supercell_eV": 0.01}]}, "(+3/+1)": {"r²SCAN's_level_as_percent_of_HSE06's_gap": 49, "G₀W₀'s_level_above_its_valence_band_eV": 2.98, "as_percent_of_its_gap": 49, "steps": [{"from_charge": 3, "to_charge": 2, "G₀W₀'s_level_with_the_atoms_held_eV": 4.9, "r²SCAN's_relaxation_energy_eV": 1.63, "change_in_a_larger_supercell_eV": -0.05}, {"from_charge": 1, "to_charge": 2, "G₀W₀'s_level_with_the_atoms_held_eV": 1.47, "r²SCAN's_relaxation_energy_eV": 1.23, "change_in_a_larger_supercell_eV": 0.03}]}, "(+1/−1)": {"r²SCAN's_level_as_percent_of_HSE06's_gap": 59, "G₀W₀'s_level_above_its_valence_band_eV": 3.62, "as_percent_of_its_gap": 59, "steps": [{"from_charge": 1, "to_charge": 0, "G₀W₀'s_level_with_the_atoms_held_eV": 5.58, "r²SCAN's_relaxation_energy_eV": 1.69, "change_in_a_larger_supercell_eV": -0.05}, {"from_charge": -1, "to_charge": 0, "G₀W₀'s_level_with_the_atoms_held_eV": 2.44, "r²SCAN's_relaxation_energy_eV": 0.98, "change_in_a_larger_supercell_eV": -0.01}]}}}}, "HSE06": {"method": {"name": "HSE06 supercell at one k-point, with the atoms relaxed from where r²SCAN left them after a search in PBEsol, and corrected for its size, with r²SCAN's changes of energy in a larger supercell of 144 atoms", "program": "Our DFT code, after the semilocal runs in VASP 6.6.1, with our own scripts for the search, the relaxations and the size correction", "known_error": "As it's run here, 22 levels of single acceptors were 0.12 eV from measured ones on average, or 29% of their mean depth. It gave no value for 2 more, which may be the harder ones. The tests of the method as it's run here weren't blind: the calculation, and our rules for which values count, were refined after results on those cases had been seen, though nothing was fitted to them."}, "values": {"host_band_gap_eV": 5.72, "stable_charges": [7, 5, 3, 1, -1], "transition_levels": [{"charges": "+7/+5", "above_valence_band_eV": 1.95, "below_conduction_band_eV": 3.78}, {"charges": "+5/+3", "above_valence_band_eV": 2.51, "below_conduction_band_eV": 3.21}, {"charges": "+3/+1", "above_valence_band_eV": 2.88, "below_conduction_band_eV": 2.85}, {"charges": "+1/-1", "above_valence_band_eV": 3.49, "below_conduction_band_eV": 2.24}]}}, "DD-RSH-CAM": {"method": {"name": "DD-RSH-CAM supercell at one k-point, with the atoms relaxed from where r²SCAN left them after a search in PBEsol, and corrected for its size, with r²SCAN's changes of energy in a larger supercell of 144 atoms", "program": "Our DFT code, after the semilocal runs in VASP 6.6.1, with our own scripts for the search, the relaxations and the size correction", "known_error": "As it's run here, 20 levels of single acceptors were 0.53 eV from measured ones on average, or 122% of their mean depth, and mostly too deep. We count that as a miss. It gave no value for 4 more, which may be the harder ones. The tests of the method as it's run here weren't blind: the calculation, and our rules for which values count, were refined after results on those cases had been seen, though nothing was fitted to them."}, "values": {"host_band_gap_eV": 6.84, "stable_charges": [7, 5, 3, 1, -1, -3], "transition_levels": [{"charges": "+7/+5", "above_valence_band_eV": 2.79, "below_conduction_band_eV": 4.05}, {"charges": "+5/+3", "above_valence_band_eV": 3.25, "below_conduction_band_eV": 3.59}, {"charges": "+3/+1", "above_valence_band_eV": 3.65, "below_conduction_band_eV": 3.19}, {"charges": "+1/-1", "above_valence_band_eV": 4.23, "below_conduction_band_eV": 2.61}, {"charges": "-1/-3", "above_valence_band_eV": 6.5, "below_conduction_band_eV": 0.34}]}}}, "formation_energy_from_the_elements_in_mid_gap": {"about": "The guest comes from its element at 0 K, and any atom that it replaces returns to its own, so no compound limits their chemical potentials. The Fermi level is in the middle of HSE06's gap, and each method has its own lowest charge there. The elements have r²SCAN's structures and magnetic orders in each method, but for weak moments and moves worth under 0.05 eV, and any change that r²SCAN found in a larger supercell is added in each. Unless it's noted otherwise, the r²SCAN and rev-vdW-DF2 values are VASP's, shifted by our DFT code's difference from it on single points in r²SCAN. The HSE06 value comes from the same code and supercells as its levels, with no dispersion forces. The rev-vdW-DF2 value comes from single points in VASP on r²SCAN's structures and spins, at each charge within 0.5 eV of the lowest in r²SCAN. HSE06's and rev-vdW-DF2's formation energies haven't been checked against measurements. The charge in mid-gap is +1 in r²SCAN, +3 in HSE06, +1 in rev-vdW-DF2.", "r²SCAN": {"program": "VASP, shifted towards our DFT code", "charge": 1, "energy_eV": 7.93}, "HSE06": {"program": "our DFT code", "charge": 3, "energy_eV": 7.63, "by_charge_with_fermi_level_at_valence_band_top_eV": {"+7": -9.88, "+5": -5.99, "+3": -0.96, "+1": 4.8, "−1": 11.77}}, "rev-vdW-DF2": {"program": "VASP, shifted towards our DFT code", "charge": 1, "energy_eV": 7.66}, "agreement": {"on_the_sign": "they agree", "spread_eV": 0.3, "spread_as_percent_of_the_mean_size": 4}}, "explaining_quantities": {"about": "These are for the first supercell, and the charges that came out stable, except those whose energy is only an estimate. Each functional relaxes from the last one's structure, and stops once it's predicted to gain under 8 meV more (16 in r²SCAN, after its first step), so distances may be a few hundredths of an Å off its own minimum, or still the last one's. One k-point can split bonds that should be equal, by as much as 6% for a soft centre in a narrow gap, and so a splitting of that size doesn't show a real distortion. A guest's move off its site may be false too. Orbitals are Kohn–Sham ones at the supercell's one k-point, which misses the band edges, and count from that functional's own valence-band top with no correction for the cell's charge, so they aren't transition levels. The nearest atoms needn't all be bonded.", "host_band_edges_on_r²SCAN's_structure_with_the_mean_potentials_aligned": {"r²SCAN": {"valence_band_top_eV": 0.0, "conduction_band_bottom_eV": 4.55}, "HSE06": {"valence_band_top_eV": -0.7, "conduction_band_bottom_eV": 4.98}}, "host_static_permittivity_in_r²SCAN_principal_values": [14.6, 18.2, 20.1], "r²SCAN": {"moments_and_shares": "within VASP's atomic spheres", "nearest_atoms_of_the_replaced_atom_Å": {"Hf": [2.04, 2.05, 2.13], "O": [2.53]}, "by_charge": {"+7": {"nearest_atoms_Å": {"O": [1.52, 1.53, 1.53, 1.56]}, "guest_off_its_site_Å": 2.51, "largest_move_of_a_host_atom_Å": 0.77, "the_cell's_moment_μB": 0, "highest_filled_orbital": {"eV": -0.19, "percent_on_the_guest": 0}, "lowest_empty_orbital": {"eV": 4.29, "percent_on_the_guest": 1}}, "+5": {"nearest_atoms_Å": {"O": [1.58, 1.59, 1.64], "Hf": [2.59]}, "guest_off_its_site_Å": 1.34, "largest_move_of_a_host_atom_Å": 0.73, "the_cell's_moment_μB": 0, "highest_filled_orbital": {"eV": -0.13, "percent_on_the_guest": 4}, "lowest_empty_orbital": {"eV": 3.94, "percent_on_the_guest": 10}}, "+3": {"nearest_atoms_Å": {"O": [1.66, 1.7, 2.55], "Hf": [2.58]}, "guest_off_its_site_Å": 1.33, "largest_move_of_a_host_atom_Å": 0.55, "the_cell's_moment_μB": 0, "highest_filled_orbital": {"eV": 1.18, "percent_on_the_guest": 32}, "lowest_empty_orbital": {"eV": 3.95}}, "+1": {"nearest_atoms_Å": {"O": [1.79], "Hf": [2.46, 2.48, 2.54]}, "guest_off_its_site_Å": 1.33, "largest_move_of_a_host_atom_Å": 0.28, "the_cell's_moment_μB": 0, "highest_filled_orbital": {"eV": 1.5, "percent_on_the_guest": 33}, "lowest_empty_orbital": {"eV": 4.26, "percent_on_the_guest": 12}}, "-1": {"nearest_atoms_Å": {"Hf": [2.37, 2.38, 2.57, 2.84], "O": [2.73, 2.76, 2.8, 2.81, 2.89, 2.91, 2.92]}, "guest_off_its_site_Å": 0.86, "largest_move_of_a_host_atom_Å": 0.46, "the_cell's_moment_μB": 0, "highest_filled_orbital": {"eV": 1.98, "percent_on_the_guest": 37}, "lowest_empty_orbital": {"eV": 4.74, "percent_on_the_guest": 0}}, "-3": {"nearest_atoms_Å": {"Hf": [2.37, 2.48, 2.63, 2.66], "O": [2.62, 2.72, 2.72, 2.73, 2.96]}, "guest_off_its_site_Å": 1.26, "largest_move_of_a_host_atom_Å": 0.8, "the_cell's_moment_μB": 0, "highest_filled_orbital": {"eV": 3.98, "percent_on_the_guest": 2}, "lowest_empty_orbital": {"eV": 4.79, "percent_on_the_guest": 0}}}}, "HSE06": {"moments_and_shares": "Hirshfeld's and Voronoi's, in our DFT code", "nearest_atoms_of_the_replaced_atom_Å": {"Hf": [2.04, 2.05, 2.13], "O": [2.53]}, "by_charge": {"+7": {"nearest_atoms_Å": {"O": [1.52, 1.53, 1.53, 1.56]}, "guest_off_its_site_Å": 2.51, "largest_move_of_a_host_atom_Å": 0.76, "the_cell's_moment_μB": 0, "highest_filled_orbital": {"eV": -0.17, "percent_on_the_guest": 0}, "lowest_empty_orbital": {"eV": 5.49, "percent_on_the_guest": 2}}, "+5": {"nearest_atoms_Å": {"O": [1.57, 1.58, 1.62], "Hf": [2.57]}, "guest_off_its_site_Å": 1.33, "largest_move_of_a_host_atom_Å": 0.75, "the_cell's_moment_μB": 0, "highest_filled_orbital": {"eV": -0.06, "percent_on_the_guest": 15}, "lowest_empty_orbital": {"eV": 5.05, "percent_on_the_guest": 22}}, "+3": {"nearest_atoms_Å": {"O": [1.65, 1.69, 2.53], "Hf": [2.6]}, "guest_off_its_site_Å": 1.35, "largest_move_of_a_host_atom_Å": 0.55, "the_cell's_moment_μB": 0, "highest_filled_orbital": {"eV": 1.46, "percent_on_the_guest": 41}, "lowest_empty_orbital": {"eV": 5.12, "percent_on_the_guest": 32}}, "+1": {"nearest_atoms_Å": {"O": [1.78], "Hf": [2.49, 2.5, 2.53]}, "guest_off_its_site_Å": 1.35, "largest_move_of_a_host_atom_Å": 0.3, "the_cell's_moment_μB": 0, "highest_filled_orbital": {"eV": 1.88, "percent_on_the_guest": 44}, "lowest_empty_orbital": {"eV": 5.47, "percent_on_the_guest": 20}}, "-1": {"nearest_atoms_Å": {"Hf": [2.39, 2.4, 2.58, 2.81], "O": [2.71, 2.77, 2.79, 2.8, 2.85, 2.9, 2.93]}, "guest_off_its_site_Å": 0.91, "largest_move_of_a_host_atom_Å": 0.47, "the_cell's_moment_μB": 0, "highest_filled_orbital": {"eV": 2.41, "percent_on_the_guest": 50}, "lowest_empty_orbital": {"eV": 5.89, "percent_on_the_guest": 3}}}}, "DD-RSH-CAM": {"moments_and_shares": "Hirshfeld's and Voronoi's, in our DFT code", "nearest_atoms_of_the_replaced_atom_Å": {"Hf": [2.04, 2.05, 2.13], "O": [2.52, 2.56]}, "by_charge": {"+7": {"nearest_atoms_Å": {"O": [1.51, 1.51, 1.52, 1.54], "Hf": [2.74]}, "guest_off_its_site_Å": 2.49, "largest_move_of_a_host_atom_Å": 0.79, "the_cell's_moment_μB": 0, "highest_filled_orbital": {"eV": -0.17, "percent_on_the_guest": 0}, "lowest_empty_orbital": {"eV": 6.58, "percent_on_the_guest": 2}}, "+5": {"nearest_atoms_Å": {"O": [1.55, 1.56, 1.6, 2.73], "Hf": [2.56]}, "guest_off_its_site_Å": 1.33, "largest_move_of_a_host_atom_Å": 0.78, "the_cell's_moment_μB": 0, "highest_filled_orbital": {"eV": 0.11, "percent_on_the_guest": 30}, "lowest_empty_orbital": {"eV": 6.19, "percent_on_the_guest": 21}}, "+3": {"nearest_atoms_Å": {"O": [1.63, 1.66, 2.52, 2.67], "Hf": [2.6]}, "guest_off_its_site_Å": 1.37, "largest_move_of_a_host_atom_Å": 0.57, "the_cell's_moment_μB": 0, "highest_filled_orbital": {"eV": 1.82, "percent_on_the_guest": 43}, "lowest_empty_orbital": {"eV": 6.29, "percent_on_the_guest": 31}}, "+1": {"nearest_atoms_Å": {"O": [1.75, 2.58], "Hf": [2.48, 2.49, 2.54]}, "guest_off_its_site_Å": 1.37, "largest_move_of_a_host_atom_Å": 0.31, "the_cell's_moment_μB": 0, "highest_filled_orbital": {"eV": 2.14, "percent_on_the_guest": 46}, "lowest_empty_orbital": {"eV": 6.55, "percent_on_the_guest": 20}}, "-1": {"nearest_atoms_Å": {"Hf": [2.39, 2.39, 2.57, 2.83], "O": [2.72, 2.76, 2.79, 2.8, 2.89, 2.9, 2.91]}, "guest_off_its_site_Å": 0.89, "largest_move_of_a_host_atom_Å": 0.47, "the_cell's_moment_μB": 0, "highest_filled_orbital": {"eV": 2.67, "percent_on_the_guest": 51}, "lowest_empty_orbital": {"eV": 6.99, "percent_on_the_guest": 3}}, "-3": {"nearest_atoms_Å": {"Hf": [2.38, 2.49, 2.65, 2.66], "O": [2.6, 2.71, 2.71, 2.74, 2.93]}, "guest_off_its_site_Å": 1.29, "largest_move_of_a_host_atom_Å": 0.79, "the_cell's_moment_μB": 0, "highest_filled_orbital": {"eV": 4.98, "percent_on_the_guest": 9}, "lowest_empty_orbital": {"eV": 7.04, "percent_on_the_guest": 4}}}}}, "structure": {"host": {"relaxed_in": "r²SCAN", "relaxed_by": "our DFT code", "cell": {"a": 5.113, "b": 5.182, "c": 5.295, "beta": 99.47}, "sites": [["Hf", "4e", 0.2237, 0.0419, 0.2917], ["O", "4e", 0.052, 0.7423, 0.5215], ["O", "4e", 0.4299, 0.1661, 0.6561]], "starting_structure": "a measured one from the Crystallography Open Database"}, "defect_in_r²SCAN": {"supercell_vectors_Å": [[5.978, -5.182, -5.23], [5.978, 5.182, -5.23], [3.385, 0.0, 10.441]], "the_16_nearest_atoms_from_the_guest_by_charge_Å": {"+7": [["O", 0.25, -1.22, -0.87], ["O", 0.44, -0.15, 1.45], ["O", 0.83, 1.11, -0.64], ["O", -1.49, 0.46, 0.14], ["Hf", -1.64, -0.83, 2.04], ["Hf", -0.95, 2.44, -1.01], ["Hf", 2.42, -0.4, -1.4], ["O", -1.41, 0.85, -2.35], ["O", -2.17, -1.96, 0.36], ["O", -0.06, 2.79, 1.01], ["Hf", 1.77, 2.01, 1.33], ["O", 3.19, 0.73, 0.26], ["O", 2.79, -1.82, 0.09], ["O", 1.34, 0.2, -3.07], ["Hf", -3.05, -0.36, -1.43], ["Hf", -0.96, -3.15, -0.91]], "+5": [["O", -0.22, 1.3, 0.87], ["O", -0.46, 0.16, -1.51], ["O", 1.6, -0.21, -0.28], ["Hf", 1.02, -2.2, 0.91], ["O", 0.1, -2.52, -1.04], ["O", 1.49, -0.6, 2.22], ["Hf", 1.48, 1.26, -1.98], ["Hf", -2.38, 0.71, 1.31], ["Hf", -1.71, -1.75, -1.47], ["O", 0.27, 2.74, -1.28], ["O", -3.02, -0.49, -0.33], ["O", -1.26, -0.04, 2.87], ["O", 2.55, 2.12, -0.29], ["Hf", 3.12, 0.67, 1.27], ["O", -2.72, 2.09, -0.2], ["Hf", 0.96, 3.31, 0.66]], "+3": [["O", 0.96, -1.32, 0.33], ["O", -0.99, -0.88, -1.06], ["O", -1.86, -1.18, 1.28], ["Hf", 2.53, -0.04, -0.5], ["O", -1.55, 1.55, -1.55], ["Hf", -0.22, 0.38, -2.74], ["O", 1.54, -0.64, -2.29], ["Hf", -0.78, 2.72, 0.13], ["Hf", -1.11, 0.39, 2.59], ["O", -0.01, 2.04, 1.99], ["Hf", -0.77, -2.77, 0.1], ["O", -2.36, 1.47, 1.04], ["Hf", -2.99, -0.02, -0.32], ["O", 0.63, -0.68, 2.87], ["O", 2.83, 1.41, 0.96], ["Hf", 1.84, -2.22, 2.27]], "+1": [["O", -0.15, 1.27, 1.26], ["Hf", -1.13, 2.12, -0.54], ["Hf", 2.19, -0.72, -0.92], ["Hf", -1.44, -0.34, 2.07], ["O", 0.91, -2.38, -0.37], ["O", 0.3, -1.43, 2.41], ["O", -2.66, 0.89, 0.5], ["O", 2.7, 0.83, 0.44], ["O", -2.16, -1.8, 0.7], ["O", -1.55, -1.73, -1.9], ["O", 0.76, 2.95, -0.32], ["O", -2.0, 0.94, -2.16], ["O", 1.19, -1.19, -2.75], ["Hf", -0.58, -0.27, -3.2], ["Hf", 1.58, 2.41, 1.62], ["Hf", -3.16, -0.65, -0.9]], "-1": [["Hf", -0.96, 2.16, 0.15], ["Hf", 2.25, -0.69, -0.34], ["Hf", -0.39, -0.23, -2.53], ["O", 1.17, -2.46, 0.23], ["O", -2.02, 0.98, -1.61], ["O", -0.26, 1.63, 2.25], ["O", -1.54, -1.87, -1.43], ["Hf", -1.18, -0.16, 2.58], ["O", -1.97, -1.69, 1.29], ["O", -2.53, 0.93, 1.08], ["O", 1.39, -1.2, -2.27], ["Hf", -2.95, -0.6, -0.37], ["O", 2.77, 0.84, 1.06], ["O", 0.89, 3.02, 0.35], ["O", 0.53, -1.25, 2.9], ["Hf", -0.76, -3.19, 0.06]], "-3": [["Hf", -2.09, 0.54, 0.98], ["Hf", 1.08, -2.18, 0.46], ["O", 2.39, -0.61, -0.86], ["Hf", -1.42, -1.56, -1.56], ["Hf", 1.39, 0.85, -2.11], ["O", -0.56, 2.16, 1.55], ["O", 1.8, -0.74, 1.9], ["O", -0.17, -0.35, -2.7], ["O", 0.27, 2.52, -1.52], ["O", 0.19, -2.8, -1.31], ["Hf", 0.48, 0.9, 2.93], ["O", -1.26, -0.1, 2.85], ["Hf", 0.92, 3.0, 0.44], ["O", -3.15, -0.5, -0.73], ["O", 2.63, 2.0, -0.53], ["O", -2.6, 2.04, -0.49]]}}}, "notes": {"on all the methods": ["Charges from +7 to −3 were calculated, in a supercell of 72 atoms whose images lie 9.5 Å apart. There, at one mean-value k-point, away from Γ, VASP relaxed 271 defect structures with PBEsol, and then, with r²SCAN, the best at each charge that the defect held. A relaxation stops, often at its first step in the second functional, once it is predicted to gain under 4 meV more in the first or 8 meV in the second (16 after its first step), and that gain is counted. One that runs out of steps may have up to 50 meV left. The size correction (after Kumagai and Oba) uses a static permittivity of 15 to 20 by axis. Of the structures in PBEsol, 92 began from random distortions on the reported site, at charges of +7, +5, +3, +2, +1, 0, −1, −2 and −3, and 26 of these came to no usable end. Where PBEsol left other forms near the best there, the lowest few were relaxed in r²SCAN too. Last, 13 in PBEsol began from the best structure of a nearby charge, which led to a lower state at a charge of +7 and +6. That stage, with its finds carried to nearby charges, lowered the first supercell's own state by 1.01 eV at +7, 0.47 eV at +6, 0.06 eV at +4 and 0.11 eV at +2. Since the first supercell's size can decide between close structures, four more of them, at charges of +3, +1 and −3, were relaxed in r²SCAN in a larger one too. No clearly lower state came of that. Each of two sites of O had its own search through the charges. The numbers here are for the site O2, on which the defect costs least in r²SCAN, to within 0.05 eV, at a charge of +1.", "The levels on the other site are only for information, and are from r²SCAN's energies in the first supercell, counted from HSE06's valence-band top. On O1 it costs 0.05 eV less in mid-gap, and has (+7/+5) at 1.80 eV; (+5/+3) at 2.10 eV; (+3/−1) at 3.22 eV.", "Only the nearest neighbours are listed, so longer bonds may be left out.", "An element's sites are numbered in the order in which the structure lists them.", "Every value leaves out spin–orbit coupling, which in r²SCAN hardly changes the host's gap.", "The host was relaxed with its symmetry kept. On a coarser k-mesh that both codes took, VASP's gap with the supercell's PAW files differs from our DFT code's in HSE06 by −0.087 eV (−1.5%), and in DD-RSH-CAM by −0.165 eV (−2.4%). The conduction-band bottom is set by our DFT code's gap, so depths below it from VASP's cells would change by as much against VASP's own.", "DD-RSH-CAM's share of exact exchange comes from the electronic permittivity in r²SCAN, and wasn't made self-consistent. Fitted to the screening in the random-phase approximation on r²SCAN's bands, its inverse range is 1.51 Å⁻¹.", "The search can still miss a lower structure. In 91 settled defects of a random sample, twelve further random starting structures at each charge that they held lowered the least energy at some Fermi level by over 0.1 eV in 11, in r²SCAN's first supercell. The median of those falls was 0.4 eV (17% of the gap), and the largest 1.9 eV. Counting unstable charges too, 27 of 424 states fell by over 0.1 eV. This record's values include no such further random structures.", "At a charge of +6, +4 and +2, the search's last stage replaced its earlier state, for a gain of under 0.5 eV. That earlier state could still be the lower in a larger supercell or a hybrid.", "To scale any error here, 0.1 eV is 1.8% of this crystal's gap in HSE06. The tests and other runs of ours that the methods' notes cite mostly used earlier builds of the programs."], "on r²SCAN": ["Aligned by the mean electrostatic potential, HSE06's valence-band top lies 0.70 eV below r²SCAN's, and its conduction-band bottom 0.43 eV above r²SCAN's, whose gap is 4.55 eV with the supercell's settings. Unless it is said below, a deep level stays put while those edges move, so its depth changes by that edge's shift.", "With r²SCAN, VASP also relaxed the states that are stable or nearly so in a larger supercell, of 144 atoms whose images lie 12.4 Å apart, and corrected them likewise. That changed their energies by +0.27 eV at +7, +0.21 eV at +6, +0.08 eV at +5, +0.08 eV at +4, +0.08 eV at +3, +0.04 eV at +2, +0.07 eV at +1, +0.02 eV at 0, +0.01 eV at −1, +0.16 eV at −2 and +0.17 eV at −3. The results include those changes, while the structures and the relaxation that follows a capture are the first cell's. Any other charge takes the change of the nearest one that was repeated. Counting from the valence-band top, the first cell alone gave (+7/+5) at 1.85 eV; (+5/+3) at 2.36 eV; (+3/+1) at 2.77 eV; (+1/−1) at 3.41 eV; (−1/−3) at 5.56 eV.", "The level (+7/+5) takes more than one electron at once (negative U), and there the charge +6 lies 0.98 eV higher. The level (+5/+3) takes more than one electron at once (negative U), and there the charge +4 lies 0.46 eV higher. The level (+3/+1) takes more than one electron at once (negative U), and there the charge +2 lies 0.14 eV higher. The level (+1/−1) takes more than one electron at once (negative U), and there the charge 0 lies 0.13 eV higher. The level (−1/−3) takes more than one electron at once (negative U), and there the charge −2 lies 0.18 eV higher.", "At a charge of −1, it has 4 Hf at 2.37 to 2.84 Å and 4 O at 2.73 to 2.81 Å, where O had 3 Hf at 2.04 to 2.14 Å and 4 O at 2.53 to 2.93 Å, and lies 0.9 Å off the site. At a charge of +1, it has 1 O at 1.79 Å, where O had 3 Hf at 2.04 to 2.14 Å (of which 3 Hf are now 2.46 to 3.27 Å away), and lies 1.3 Å off the site. At a charge of −3, it has 4 Hf at 2.37 to 2.66 Å and 4 O at 2.62 to 2.73 Å, where O had 3 Hf at 2.04 to 2.14 Å and 2 O at 2.79 to 2.83 Å, and lies 1.3 Å off the site, and one O atom has moved 0.8 Å away from the defect's site. At a charge of +3, it has 2 O at 1.66 to 1.70 Å, where O had 3 Hf at 2.04 to 2.14 Å (of which 3 Hf are now 2.58 to 2.83 Å away), and lies 1.3 Å off the site. At a charge of +5, it has 3 O at 1.58 to 1.64 Å, where O had 3 Hf at 2.04 to 2.14 Å (of which 3 Hf are now 2.59 to 2.86 Å away), and lies 1.3 Å off the site, and 2 O atoms have moved 0.6 to 0.7 Å towards the defect's site.", "Of that relaxation, 0.33 eV is the correction for the cell's size, mostly for the ions' polarisation beyond it. The motion and its forces are only those within the cell. By the forces that set off that motion, the phonons' mean energy is 55 meV, and so the Huang–Rhys factor is 18. That makes the band 0.55 eV wide at half its height in the cold, and 0.62 eV at 300 K. The two states' parabolas cross 1.3 eV up, which is the classical barrier to capture without light. Any error in HSE06's gap passes into these energies. That isn't among the levels above, since the state at a charge of 0 misses being stable by 0.13 eV where it comes nearest. In that state, with one unpaired electron and 46% of the atoms' spin on one P, it has 4 Hf at 2.41 to 2.76 Å and 6 O at 2.60 to 2.93 Å, where O had 3 Hf at 2.04 to 2.14 Å and 3 O at 2.53 to 2.93 Å, and lies 1.0 Å off the site. Stiff modes rule the phonons' mean energy, so the Huang–Rhys factor is a lower bound. The hole is taken from its band's edge, though by this method it first traps itself in this crystal, by 0.40 eV, which would lower the zero-phonon line by as much. In our tests of an earlier version of this method in GaN, emission peaks were 0.15 to 0.9 eV too low, or 4 to 26% of its gap.", "That near the conduction-band bottom, and at so high a charge, (−1/−3) may not lie in the gap at all, given the error of the correction for the cell's size. At a charge of +7 the correction for the cell's size is 5.9 eV. It takes the charge as a point, and hasn't been tested here at so high a charge, so what rests on that state is less sure than usual.", "O₂ is taken as no richer than at 1000 K and 1 bar, and all else is at 0 K. With the Fermi level less than 1.87 eV above the valence-band top its energy is below zero, so it would form until it had pushed the Fermi level back.", "The size correction reaches 5.9 eV in the first supercell, so the energy at a charge of +7, +6, +5 and +4 is less sure. The level (−1/−3) lies inside r²SCAN's own conduction band, and would leave the gap if it moved with that edge to HSE06's. Its structure at a charge of +7 isn't described here, and may differ by bonds that are broken or made. HSE06 often makes so wide a gap too narrow, by a few tenths of an eV or, in the widest, by over 2 eV, so levels may lie further from one edge or both than is given, and one just inside the true gap may be missed. The edges' error also passes into the formation energies of charged states, and of those with a shallow or localised carrier.", "The chemical potentials rest on energies at 0 K in r²SCAN, by our DFT code, of the elements, the host and any competing phases, each relaxed within its symmetry and searched for lower magnetic states in small cells. Those phases were picked from lists of known and predicted crystals by earlier calculations and learned potentials' estimates, so one may have been missed. Unmeasured cells that seem to be only the host with a little of the guest weren't counted.", "The formation energy depends only on the difference between the two chemical potentials, and other pairs may give the same.", "Between the charges −1 and −3 this P's Bader charge changes by only 0.16 e, so the carriers that make that difference probably lie mostly on the host's atoms."], "on HSE06": ["Our DFT code then relaxed the perfect cell and eleven of the defect's structures in HSE06, on the same lattice. The perfect cell's atoms hardly moved. The valence-band top and the gap of 5.72 eV are HSE06's by our DFT code for the crystal's own cell, whose atoms were relaxed likewise, but on a k-mesh and with its symmetry kept. That widened the gap by 0.04 eV.", "At each structure's end our DFT code searched for a lower electronic state, with the net spin free. The atoms were held in that search, so it can miss a state that is lower only once they have moved. For the states that count it found none more than 0.03 eV lower.", "With r²SCAN, VASP also relaxed the states that are stable or nearly so in a larger supercell, of 144 atoms whose images lie 12.4 Å apart, and corrected them likewise. That changed their energies by +0.27 eV at +7, +0.21 eV at +6, +0.08 eV at +5, +0.08 eV at +4, +0.08 eV at +3, +0.04 eV at +2, +0.07 eV at +1, +0.02 eV at 0, +0.01 eV at −1, +0.16 eV at −2 and +0.17 eV at −3. HSE06 wasn't run in that cell, and its energies at those charges are given the same changes. Any other charge takes the change of the nearest one that was repeated.", "As the Fermi level rises through the gap, the defect's charge goes from +7 to +5, then +3, then +1, then −1. (+7/+5) lies 1.95 eV above the valence-band top and 3.78 eV below the conduction-band bottom. It takes more than one electron at once (negative U), and there the charge +6 lies 1.01 eV higher. (+5/+3) lies 2.51 eV above the valence-band top and 3.21 eV below the conduction-band bottom. It takes more than one electron at once (negative U), and there the charge +4 lies 0.55 eV higher. (+3/+1) lies 2.88 eV above the valence-band top and 2.85 eV below the conduction-band bottom. It takes more than one electron at once (negative U), and there the charge +2 lies 0.23 eV higher. (+1/−1) lies 3.49 eV above the valence-band top and 2.24 eV below the conduction-band bottom. It takes more than one electron at once (negative U), and there the charge 0 lies 0.23 eV higher.", "Counting from the valence-band top, the study from r²SCAN's energies, in HSE06's gap of 5.68 eV on r²SCAN's structure, has (+7/+5) at 1.76 eV; (+5/+3) at 2.37 eV; (+3/+1) at 2.76 eV; (+1/−1) at 3.38 eV; (−1/−3) at 5.64 eV.", "At a charge of −1, it has 4 Hf at 2.39 to 2.81 Å and 6 O at 2.71 to 2.90 Å, where O had 3 Hf at 2.04 to 2.14 Å and 4 O at 2.53 to 2.93 Å, and lies 0.9 Å off the site. At a charge of +1, it has 1 O at 1.78 Å, where O had 3 Hf at 2.04 to 2.14 Å (of which 3 Hf are now 2.49 to 3.27 Å away), and lies 1.4 Å off the site. At a charge of +3, it has 2 O at 1.65 to 1.69 Å, where O had 3 Hf at 2.04 to 2.14 Å (of which 3 Hf are now 2.60 to 2.82 Å away), and lies 1.3 Å off the site. At a charge of +5, it has 3 O at 1.57 to 1.62 Å, where O had 3 Hf at 2.04 to 2.14 Å (of which 3 Hf are now 2.57 to 2.84 Å away), and lies 1.3 Å off the site, and 2 O atoms have moved 0.7 to 0.8 Å towards the defect's site. At a charge of +7, it has 4 O at 1.52 to 1.56 Å, where O had 3 Hf at 2.04 to 2.14 Å (of which 3 Hf are now 2.75 to 4.14 Å away), and lies 2.5 Å off the site, and 2 O atoms have moved 0.7 to 0.8 Å towards the defect's site.", "At a charge of −3 it can rearrange, but the best such structure that was found misses being stable by 0.14 eV where it comes nearest: it has 4 Hf at 2.39 to 2.65 Å and 4 O at 2.59 to 2.73 Å, where O had 3 Hf at 2.04 to 2.14 Å and 2 O at 2.79 to 2.83 Å, and lies 1.3 Å off the site, and one O atom has moved 0.8 Å away from the defect's site.", "The defect's own relaxation in HSE06 gained 0.01 eV at +7, 0.02 eV at +6, 0.04 eV at +5, 0.02 eV at +4, 0.02 eV at +3, 0.02 eV at +2, 0.01 eV at +1, 0.01 eV at 0, 0.02 eV at −1, 0.02 eV at −2 and 0.02 eV at −3.", "The following capture's numbers are only for information, and aren't settled, since one of its two states isn't counted as stable. At a charge of −1 the defect can capture a hole from the valence-band top, which frees 3.25 eV. The atoms then move, by 2.4 amu^½ Å in mass-weighted distance, and give 0.95 eV to phonons, so the emission peaks at 2.30 eV. Of that relaxation, 0.33 eV is the correction for the cell's size, mostly for the ions' polarisation beyond it. The motion and its forces are only those within the cell. By the forces that set off that motion, the phonons' mean energy is 56 meV, and so the Huang–Rhys factor is 17. That makes the band 0.55 eV wide at half its height in the cold, and 0.61 eV at 300 K. The two states' parabolas cross 1.4 eV up, which is the classical barrier to capture without light. Any error in HSE06's gap passes into these energies. This capture is at the level (0/−1), 3.25 eV above the valence-band top and 2.47 eV below the conduction-band bottom. That isn't among the levels above, since the state at a charge of 0 misses being stable by 0.23 eV where it comes nearest. In that state, with one unpaired electron and 52% of the atoms' spin on one P, it has 4 Hf at 2.44 to 2.76 Å and 7 O at 2.59 to 2.97 Å, where O had 3 Hf at 2.04 to 2.14 Å and 4 O at 2.53 to 2.93 Å, and lies 1.0 Å off the site.", "At a charge of +7 the correction for the cell's size is 4.6 eV. It takes the charge as a point, and hasn't been tested here at so high a charge, so what rests on that state is less sure than usual.", "HSE06 often makes so wide a gap too narrow, by a few tenths of an eV or, in the widest, by over 2 eV, so levels may lie further from one edge or both than is given, and one just inside the true gap may be missed.", "At a charge of +7 it has moved so far that it is really an interstitial beside a vacancy."], "on DD-RSH-CAM": ["Our DFT code then relaxed the perfect cell and eleven of the defect's structures in DD-RSH-CAM, on the same lattice. The perfect cell's atoms moved by up to 0.02 Å, which gained 0.04 eV, and the defect's structures were given the same moves beforehand. The valence-band top and the gap of 6.84 eV are DD-RSH-CAM's by our DFT code for the crystal's own cell, whose atoms were relaxed likewise, but on a k-mesh and with its symmetry kept. That widened the gap by 0.09 eV. DD-RSH-CAM's share of exact exchange falls from 100% at short range to 22% at long range, which is the inverse of the crystal's electronic permittivity, and is half way between at 0.3 Å. Where a band edge is made of d levels whose shell isn't full, DD-RSH-CAM's gap can be far too wide: by 1 to 3 eV in the monoxides from MnO to NiO (Liu et al., 2020, J. Phys.: Condens. Matter 32, 015502). In our tests it is 0.7 eV too wide in TiO₂, whose shell is empty, and in LiCoO₂, whose cobalt has no moment, it is 6.5 eV where HSE06 gives 4.2.", "At each structure's end our DFT code searched for a lower electronic state, with the net spin free. The atoms were held in that search, so it can miss a state that is lower only once they have moved. For the states that count it found none more than 0.03 eV lower.", "With r²SCAN, VASP also relaxed the states that are stable or nearly so in a larger supercell, of 144 atoms whose images lie 12.4 Å apart, and corrected them likewise. That changed their energies by +0.27 eV at +7, +0.21 eV at +6, +0.08 eV at +5, +0.08 eV at +4, +0.08 eV at +3, +0.04 eV at +2, +0.07 eV at +1, +0.02 eV at 0, +0.01 eV at −1, +0.16 eV at −2 and +0.17 eV at −3. DD-RSH-CAM wasn't run in that cell, and its energies at those charges are given the same changes. Any other charge takes the change of the nearest one that was repeated.", "As the Fermi level rises through the gap, the defect's charge goes from +7 to +5, then +3, then +1, then −1, then −3. (+7/+5) lies 2.79 eV above the valence-band top and 4.05 eV below the conduction-band bottom. It takes more than one electron at once (negative U), and there the charge +6 lies 1.02 eV higher. (+5/+3) lies 3.25 eV above the valence-band top and 3.59 eV below the conduction-band bottom. It takes more than one electron at once (negative U), and there the charge +4 lies 0.60 eV higher. (+3/+1) lies 3.65 eV above the valence-band top and 3.19 eV below the conduction-band bottom. It takes more than one electron at once (negative U), and there the charge +2 lies 0.28 eV higher. (+1/−1) lies 4.23 eV above the valence-band top and 2.61 eV below the conduction-band bottom. It takes more than one electron at once (negative U), and there the charge 0 lies 0.29 eV higher. (−1/−3) lies 6.50 eV above the valence-band top and 0.34 eV below the conduction-band bottom. It takes more than one electron at once (negative U), and there the charge −2 lies 0.16 eV higher.", "Counting from the valence-band top, the study from r²SCAN's energies, in HSE06's gap of 5.7 eV, has (+7/+5) at 1.76 eV; (+5/+3) at 2.37 eV; (+3/+1) at 2.76 eV; (+1/−1) at 3.38 eV; (−1/−3) at 5.64 eV. That puts (+7/+5) 3.93 eV, (+5/+3) 3.32 eV, (+3/+1) 2.92 eV, (+1/−1) 2.31 eV and (−1/−3) 0.04 eV below HSE06's conduction-band bottom.", "At a charge of −1, it has 4 Hf at 2.39 to 2.83 Å and 7 O at 2.72 to 2.91 Å, where O had 3 Hf at 2.04 to 2.13 Å and 5 O at 2.52 to 2.95 Å, and lies 0.9 Å off the site. At a charge of +1, it has 1 O at 1.75 Å, where O had 3 Hf at 2.04 to 2.13 Å (of which 3 Hf are now 2.48 to 3.28 Å away), and lies 1.4 Å off the site. At a charge of −3, it has 4 Hf at 2.38 to 2.66 Å and 4 O at 2.60 to 2.74 Å, where O had 3 Hf at 2.04 to 2.13 Å and 2 O at 2.78 to 2.83 Å, and lies 1.3 Å off the site, and one O atom has moved 0.8 Å away from the defect's site. At a charge of +3, it has 2 O at 1.63 to 1.66 Å, where O had 3 Hf at 2.04 to 2.13 Å (of which 3 Hf are now 2.60 to 2.83 Å away), and lies 1.4 Å off the site. At a charge of +5, it has 3 O at 1.55 to 1.60 Å, where O had 3 Hf at 2.04 to 2.13 Å (of which 3 Hf are now 2.56 to 2.85 Å away), and lies 1.3 Å off the site, and 2 O atoms have moved 0.7 to 0.8 Å towards the defect's site.", "The defect's own relaxation in DD-RSH-CAM gained 0.10 eV at +7, 0.09 eV at +6, 0.11 eV at +5, 0.05 eV at +4, 0.06 eV at +3, 0.06 eV at +2, 0.03 eV at +1, 0.02 eV at 0, 0.03 eV at −1, 0.02 eV at −2 and 0.03 eV at −3.", "The following capture's numbers are only for information, and aren't settled, since one of its two states isn't counted as stable. At a charge of −1 the defect can capture a hole from the valence-band top, which frees 3.94 eV. The atoms then move, by 2.4 amu^½ Å in mass-weighted distance, and give 1.05 eV to phonons, so the emission peaks at 2.90 eV. Of that relaxation, 0.34 eV is the correction for the cell's size, mostly for the ions' polarisation beyond it. The motion and its forces are only those within the cell. By the forces that set off that motion, the phonons' mean energy is 57 meV, and so the Huang–Rhys factor is 18. That makes the band 0.58 eV wide at half its height in the cold, and 0.64 eV at 300 K. The two states' parabolas cross 2.0 eV up, which is the classical barrier to capture without light. Any error in DD-RSH-CAM's gap passes into these energies. This capture is at the level (0/−1), 3.94 eV above the valence-band top and 2.90 eV below the conduction-band bottom. That isn't among the levels above, since the state at a charge of 0 misses being stable by 0.29 eV where it comes nearest. In that state, with one unpaired electron and 53% of the atoms' spin on one P, it has 4 Hf at 2.43 to 2.77 Å and 6 O at 2.59 to 2.91 Å, where O had 3 Hf at 2.04 to 2.13 Å and 3 O at 2.52 to 2.95 Å, and lies 1.0 Å off the site.", "At a charge of +7 the correction for the cell's size is 4.7 eV. It takes the charge as a point, and hasn't been tested here at so high a charge, so what rests on that state is less sure than usual."]}, "run_times": ["HSE06 single point, with a search for lower states, in our DFT code (72 atoms): 380 s on 8 vCPUs (AMD EPYC).", "HSE06 relaxation, with a search for lower states, in our DFT code, 5 runs (72 atoms): 234 to 1,589 s each on 8 vCPUs (AMD EPYC).", "HSE06 band edges of the host in our DFT code (12 atoms): 18 s on 16 vCPUs (AMD EPYC).", "HSE06 relaxation of the host's own cell in our DFT code (12 atoms): 77 s on 8 vCPUs (AMD EPYC).", "HSE06 band edges of the host in our DFT code (12 atoms): 34 s on 8 vCPUs (AMD EPYC).", "HSE06 relaxation, with a search for lower states, in our DFT code, 4 runs (72 atoms): 23 to 28 s each on one H200.", "HSE06 relaxation, with a search for lower states, in our DFT code, 3 runs (72 atoms): 23 to 31 s each on one H100.", "DD-RSH-CAM single point, with a search for lower states, in our DFT code (72 atoms): 658 s on 8 vCPUs (AMD EPYC).", "DD-RSH-CAM relaxation, with a search for lower states, in our DFT code, 5 runs (72 atoms): 457 to 3,743 s each on 8 vCPUs (AMD EPYC).", "DD-RSH-CAM band edges of the host in our DFT code (12 atoms): 44 s on 16 vCPUs (AMD EPYC).", "DD-RSH-CAM relaxation of the host's own cell in our DFT code (12 atoms): 110 s on 8 vCPUs (AMD EPYC).", "DD-RSH-CAM band edges of the host in our DFT code (12 atoms): 155 s on 8 vCPUs (Intel Xeon).", "DD-RSH-CAM relaxation, with a search for lower states, in our DFT code, 5 runs (72 atoms): 38 to 53 s each on one H200.", "DD-RSH-CAM relaxation, with a search for lower states, in our DFT code, 2 runs (72 atoms): 39 to 45 s each on one H100.", "HSE06 single point, with a search for lower states, in our DFT code (72 atoms): 30 s on one H200.", "DD-RSH-CAM single point, with a search for lower states, in our DFT code (72 atoms): 38 s on one H200.", "HSE06 single point of a reference in our DFT code, 2 runs (2 to 4 atoms): 10 to 20 s each on 8 vCPUs (AMD EPYC).", "r²SCAN single point, with a search for lower states, in our DFT code, 7 runs (72 atoms): 57 to 112 s each on 8 vCPUs (AMD EPYC).", "r²SCAN single point of a reference in our DFT code, 2 runs (2 to 4 atoms): 3 to 9 s each on 8 vCPUs (AMD EPYC).", "G₀W₀ of the host in our DFT code (12 atoms): 7 s on 32 vCPUs (AMD EPYC).", "G₀W₀ of a doped supercell in our DFT code, 4 runs (72 atoms): 66 to 74 s each on 16 vCPUs (AMD EPYC)."]}